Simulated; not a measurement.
{"formula": "K2CuCl4·2H2O", "space_group": "P4_2/mnm", "property": "magnetic ground state among collinear orders", "method": {"name": "r²SCAN+U (U = 3 eV on Cu)", "program": "dft", "known_error": "It can choose the wrong order, or give one to a crystal that really has none, and on three antiferromagnets of divalent Cu in our tests, r²SCAN with a U made the strongest coupling 1.3 to 1.9 times the measured one. Its competing phases and elements may have used one too. Put on one zero, their energies agreed within 0.13 meV per atom in nine of ten, but about one magnetic run in fifty ended in another state."}, "notes": ["The moments are spins alone, and a site's is that within a sphere whose radius is about 0.4 of its atom's shortest bond.", "A label such as Cl1 counts that element's sites, in the structure's order.", "In our tests on five chlorides and bromides, the gap in r²SCAN with a U was up to 1.5 eV too narrow."], "caution": "Some of these results are doubtful; see the notes after them.", "values": {"magnetic_order": "ferromagnetic", "kind_of_order_is_decided_in_this_method": false, "net_moment_μB_per_formula_unit": 1.0, "magnetisation_T": 0.054, "site_moments_μB": {"Cu": 0.7, "Cl1": 0.07}, "list_of_orders": [{"order": "parallel spins", "energy_meV_per_magnetic_atom": 0}, {"order": "spins opposed in half of the Cu–Cu pairs at 6.57 Å and none at 7.43 Å", "energy_meV_per_magnetic_atom": 0.3}, {"order": "spins opposed in half of the Cu–Cu pairs at 6.57 Å and half at 7.43 Å", "energy_meV_per_magnetic_atom": 0.4}, {"order": "spins opposed in half of the Cu–Cu pairs at 6.57 Å and all at 7.43 Å", "energy_meV_per_magnetic_atom": 0.5}, {"order": "spins opposed in all of the Cu–Cu pairs at 6.57 Å and none at 7.43 Å", "energy_meV_per_magnetic_atom": 0.7}]}, "structure": {"cell": {"a": 7.428, "c": 7.885}, "sites": [["K", "4d", 0, 0.5, 0.25], ["Cu", "2a", 0, 0, 0], ["O", "4e", 0, 0, 0.2477], ["H", "8j", 0.0758, 0.0758, 0.3205], ["Cl", "4f", 0.217, 0.217, 0], ["Cl", "4g", 0.2757, 0.7243, 0]], "relaxed_in": "r²SCAN+U (U = 3 eV on Cu)", "starting_structure": "a measured one from the Crystallography Open Database"}, "ground_state": {"method": "r²SCAN+U", "program": "dft", "energy_above_hull_meV_per_atom": 2}, "notes_on_the_results": {"notes": ["By their coarse meshes of k-points, the list's energies can be several meV off.", "The lowest orders that were compared lie within 1 meV per magnetic atom of each other, so in this method the crystal would order only below about 10 K, if at all, unless other pairs of spins couple more strongly.", "The magnetic order is undecided, since the lowest states are too close to rank with confidence. One of them has opposed spins and no net moment, and the values are for another.", "This is the lowest state found from six collinear starts. The list's distances and energies, per Cu, are from rougher runs with fewer k-points, on the structure relaxed from parallel spins. With the full k-points, and relaxed only where that promised a gain, the best other state of short period lies 0.4 meV per Cu higher. An order that turns over less often, as with two layers up and two down, lies closer to parallel spins, at +0.3 meV per Cu with the full k-points, but isn't counted as the best other state. The gap depends on the order: in r²SCAN+U and on the same k-points, another state, with opposed spins and no net moment, has a gap that is 0.10 eV wider. In the rougher runs, an opposed order at +0.7 meV per Cu has a gap in r²SCAN+U that is 0.15 eV wider than parallel spins'. The list leaves out the state without moments, which lies at +709.", "The electrons with a U may settle in several states, and this is the lowest that a search found in this cell."]}}